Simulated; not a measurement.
{"formula": "SnS2", "space_group": "Fd-3m", "property": "point defect", "of": {"defect": "Cl on S's site"}, "method": {"name": "r²SCAN supercell at one k-point, searched from several starting structures in PBEsol, corrected for its size, and set against HSE06's band edges", "program": "VASP 6.6.1, with our DFT code for the band edges and the permittivity, and pydefect 0.10.1 for the correction", "known_error": "Twenty donors' levels were 0.15 eV from measured ones on average, but the seven deeper than 0.1 eV were 0.4 off and the worst 1.4; formation energies were 0.5 eV off for Schottky and Frenkel pairs, nearly all in halides, and a like calculation of neutral oxygen vacancies was 0.8 eV off."}, "notes": ["Charges from +1 to −1 were calculated, in a supercell of 48 atoms whose images lie 10.4 Å apart. There, at one mean-value k-point, away from Γ, VASP relaxed eight defect structures with PBEsol, and then, with r²SCAN, the best at each charge that the defect held. A relaxation stops, often at its first step in the second functional, once it is predicted to gain under 4 meV more in the first or 8 meV in the second, and that gain is counted. One that runs out of steps may have up to 50 meV left. The size correction (after Kumagai and Oba) uses a static permittivity of 12.6.", "Only the nearest neighbours are listed, so longer bonds may be left out.", "The remaining notes are on the crystal's structure and ground state.", "The gap in r²SCAN is typically 20 to 30% too narrow, by our tests."], "caution": "Some of these results are doubtful; see the notes after them.", "structure": {"origin_choice": 2, "cell": {"a": 10.44}, "sites": [["Sn", "16c", 0, 0, 0], ["S", "32e", 0.2469, 0.2469, 0.2469]], "relaxed_in": "r²SCAN", "starting_structure": "a calculated one from the Materials Project"}, "values": {"host_band_gap_eV": 2.08, "stable_charges": [1, 0], "transition_levels": [{"charges": "+1/0", "above_valence_band_eV": 2.03, "below_conduction_band_eV": 0.04, "kind": "shallow donor"}], "formation_energy_with_fermi_level_at_valence_band_top_eV": {"+1": -1.27, "0": 0.77}, "formation_energy_with_fermi_level_in_mid_gap_eV": -0.23, "growth_for_these_energies": {"favours_the_defect": "most", "chemical_potentials_from_elements_at_0_K_eV": {"Cl": -1.46, "S": -0.47}, "in_equilibrium_with": ["solid SnCl₂ from the Materials Project"]}}, "ground_state": {"method": "r²SCAN", "program": "our DFT code", "energy_above_hull_meV_per_atom": 0, "magnetic_order": "none"}, "notes_on_the_results": {"notes": ["Aligned by the mean electrostatic potential, HSE06's valence-band top lies 0.36 eV below r²SCAN's, and its conduction-band bottom 0.18 eV above r²SCAN's, whose gap is 1.54 eV with the supercell's settings. These values leave out spin–orbit coupling, which hardly changes the ground state's gap. Unless it is said below, a deep level stays put while those edges move, so its depth changes by that edge's shift.", "The level (+1/0) is shallow: no deeper state of its electron was found by a search that began in PBEsol, and a hydrogen-like model with a calculated band mass of 0.5 free-electron masses binds it by roughly 0.043 eV.", "At a charge of +1, it has 3 Sn at 2.75 to 2.78 Å, where S had 3 Sn at 2.58 Å.", "At a charge of −1 the extra electrons spread widely from each of the search's usual starting structures that settled in PBEsol, whose conduction band lies too low. So two distorted starting structures were relaxed again at a k-point where that band lies 0.50 eV higher. The lowest structure that kept those electrons localised was relaxed in r²SCAN at the usual k-point, but gave no such state there. A DX centre isn't ruled out.", "These numbers aren't settled, and are only for information. With the Fermi level at the valence-band top, the formation energy came out at 3.36 eV at a charge of −1.", "Cl₂ is taken as no richer than at 1000 K and 1 bar, and all else is at 0 K. With the Fermi level less than 1.27 eV above the valence-band top its energy is below zero, so it would form until it had pushed the Fermi level back.", "Another form of this crystal is 4 meV per atom lower, so this one may be unstable to a distortion that this supercell can't hold."]}, "run_times": {"this_property": ["Our DFT code, HSE06 single point (12 atoms, 3×3×3 k-mesh): 15 s on 16 vCPUs (AMD EPYC).", "Our DFT code, HSE06 single point with band energies (12 atoms, 3×3×3 k-mesh, bands at 1 k-point): 16 s on 16 vCPUs (AMD EPYC).", "Our DFT code, r²SCAN single point with band energies (12 atoms, 4×4×4 k-mesh, bands at 4 k-points): 7 s on 4 vCPUs (Intel Xeon 6975P-C).", "Our DFT code, r²SCAN DFPT Γ-point phonons, permittivity and Born charges with their ground state (12 atoms, 4×4×4 k-mesh, further k-points of its own for the field's response): 62 s on 4 vCPUs (Intel Xeon 6975P-C).", "pydefect, finite-size charge corrections, 11 runs: 2 to 5 s each on 4 vCPUs (Intel Xeon), summing to 29 s.", "Its runs, timed or not, include those on the perfect crystal, and any on an element, but not those behind its hull of competing phases."]}}